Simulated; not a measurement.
{"formula": "YAu2Si2", "space_group": "I4/mmm", "property": "phonon-limited electrical resistivity", "method": {"name": "Harmonic phonons and their coupling to the electrons by linear response in r²SCAN, without spin–orbit coupling, and then the Boltzmann equation, whose result our own script scales to the converged plasma energy", "program": "dft", "known_error": "In our tests it gave 0.35 to 1.6 times the measured resistivities of 37 compounds, and typically 0.85 times."}, "notes": ["The mesh of phonons stands for a supercell 12 Å wide. The electrons' smearing of 0.4 eV, with which the phonons were calculated, can hide a weak charge-density wave. For the sums over the Fermi surface, the phonons and their coupling were interpolated onto a much denser mesh.", "The resistivity that is given without an axis is the inverse of the conductivity's mean over directions, the mean free path is a mean too, and the plasma energy a root mean square.", "Spin–orbit coupling is left out, which may matter with Au.", "In our tests on 20 superconductors, λ in r²SCAN was typically 1.5 times the value inferred from experiment."], "caution": "Some of these results are doubtful; see the notes after them.", "structure": {"cell": {"a": 4.248, "c": 10.182}, "sites": [["Y", "2a", 0, 0, 0], ["Au", "4d", 0, 0.5, 0.25], ["Si", "4e", 0, 0, 0.3875]], "relaxed_in": "r²SCAN", "starting_structure": "a calculated one from the Materials Project"}, "values": {"resistivity_300K_microohm_cm": 18, "resistivity_by_axis_300K_microohm_cm": {"a": 18, "c": 17}, "resistivity_rise_300K_percent_per_K": 0.36, "resistivity_77K_microohm_cm": 3.3, "resistivity_of_8nm_wire_along_best_of_three_axes_300K_microohm_cm": 35, "current_weighted_mean_free_path_300K_nm": 10, "drude_lifetime_300K_fs": 11, "electronic_thermal_conductivity_by_wiedemann_franz_300K_W_per_m_K": 41, "plasma_energy_eV": 5.0, "plasma_energy_by_axis_eV": {"a": 5.0, "c": 5.0}, "root_mean_square_fermi_speed_1e6_m_per_s": 0.84, "states_of_both_spins_at_fermi_level_per_eV_per_atom": 0.25, "electron_phonon_coupling_lambda": 0.39, "transport_electron_phonon_coupling": 0.4, "phonon_energy_below_which_half_of_the_transport_coupling_lies_meV": 11, "phonon_energy_below_which_half_of_the_resistivity_at_77K_lies_meV": 8.5}, "ground_state": {"method": "r²SCAN", "program": "dft", "energy_above_hull_meV_per_atom": 7, "magnetic_order": "none"}, "notes_on_the_results": {"notes": ["The density of states is averaged over much less than 0.1 eV, and a mean over that range differs from it.", "In μΩ cm, the resistivity is 1207 times the transport coupling, λ_tr, over the square of the plasma energy in eV, times 0.96 for how fully 300 K excites the phonons, and times 0.98 for the rest: the current favours the states that scatter least, and the bands change within kT of the Fermi level. The rise with temperature and the value at 77 K are by Ziman's formula, which at 77 K lay 10 to 80% above the full Boltzmann equation in our tests.", "The wire is a square one along c, the best of three directions at right angles, whose walls scatter every electron diffusely. Wires in other directions may differ: in our two tests on cubic metals, they gave up to 7% more in NiAl, and about twice as much in ReO₃.", "The mean free path isn't scaled to the converged plasma energy, and its convergence with the mesh for the Fermi surface wasn't checked. With an eighth of the points on the mesh for the Fermi surface, the resistivity comes out 7% lower, and changes by up to 7% along single directions, and the wire's differs by 1%. That is usually mostly the coarser mesh's own error, and no error bar. The density of states on the mesh for the Fermi surface is 4% below the converged one, so λ is probably about as much too low. The figure that is given for the states at the Fermi level is the converged one, and not the mesh's. The phonons' own mesh wasn't refined. At q = (0.5, 0, 0.5) in the reciprocal axes of the cell that is given, where a distortion would double the primitive cell, the phonons are merely interpolated, so an instability there could be missed."]}, "run_times": {"this_property": ["r²SCAN single point, 2 runs (5 atoms): 3 s (128 k-points) and 7 s (972 k-points) on 4 vCPUs.", "r²SCAN relaxation (5 atoms, 400 k-points, 2 steps): 7 s on 4 vCPUs (Intel Xeon 6975P-C).", "r²SCAN DFPT electron–phonon coupling with its ground state, Boltzmann resistivity and Eliashberg equations (5 atoms, 432 k-points, 16-point q-mesh, 8,192-point fine k- and q-mesh): 34 min on 16 vCPUs (AMD EPYC).", "Together these used 9.0 vCPU-hours."]}}